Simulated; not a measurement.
{"formula": "Bi", "space_group": "C2/m", "property": "dilute substitutional solute", "of": {"solute": "Al"}, "method": {"name": "r²SCAN+rVV10 supercell, relaxed in a fixed cell and corrected for its strain", "program": "dft", "known_error": "In pure non-magnetic metals, plain r²SCAN missed 22 measured heats of solution by 0.13 eV on average and up to 0.5, 32 changes of volume by 0.6 Å³ and up to 3.8, with transition metals' the worst, and 18 bindings with a vacancy by 0.07 eV and up to 0.2, and all three heats at saturation were 0.3 to 0.7 eV too high."}, "notes": ["One atom of Al took the place of one of Bi in a supercell of 48 atoms that repeats every 12.6 Å, and the atoms were relaxed in the fixed cell.", "The values leave out spin–orbit coupling."], "caution": "The crystal's structure or ground state is in some doubt; see the notes after the results.", "structure": {"cell": {"a": 6.79, "b": 6.233, "c": 3.318, "beta": 109.23}, "sites": [["Bi", "4i", 0.2411, 0, 0.1223]], "relaxed_in": "r²SCAN+rVV10", "starting_structure": "a calculated one from the Materials Project"}, "values": {"replaces": "Bi", "heat_of_solution_from_its_element_eV": 0.62, "the_same_with_the_replaced_atom_put_in_its_reference_form_eV": 0.55, "heat_of_solution_at_saturation_eV": null, "change_of_volume_Å3_per_solute_atom": -5.8}, "ground_state": {"method": "r²SCAN+rVV10", "program": "dft", "energy_above_hull_meV_per_atom": 66, "magnetic_order": "none"}, "notes_on_the_results": {"notes": ["Its heat of solution is 0.62 eV, counted from fcc Al (space group Fm-3m). None of the compounds of Al that were calculated would form first, so the heat at saturation is the same. The higher the heat at saturation, the less dissolves. The host lies 66 meV per atom above the reference form of its element. The replaced atom is counted as joining the host itself, but the solute's chemical potential at saturation is the one beside that form, so where a compound sets it, that heat is lower than it would be beside the host. The heat at saturation isn't settled for this form of the host, and is only for information.", "Relaxing moves the nearest atoms: 6 Bi by 0.05 to 0.39 Å inwards. The Al ends 0.26 Å off the site, and as nearest neighbours has 6 Bi at 2.91 to 3.51 Å. By the cell's stress and the host's bulk modulus, each atom of Al would shrink the crystal by 5.8 Å³, or 18% of a mean atom's volume. The solute is set against the supercell relaxed without it, which lies 0.05 eV above the undistorted crystal. This state has no moments, and no run started with one on the solute.", "No site between the atoms was calculated. The cell was relaxed again after the Al had been pushed 0.3 Å off its place, so that no symmetry could hold it. That gained no more than 0.02 eV. A lower form may still have been missed. Zero-point motion and the entropy of vibrations are left out.", "The remaining notes are on the crystal's structure and ground state.", "Started from a learned potential's guess instead, DFT relaxes the crystal into another form, with space group Pm-3m and 33.80 Å³ per atom, which is 13 meV per atom lower.", "Another structure of this formula, a measured one (COD 9009658) in space group R-3m, lies 66 meV per atom below the crystal."]}, "run_times": {"this_property": ["Choice of a supercell: 3 s on 16 vCPUs (Intel Xeon).", "r²SCAN+rVV10 single point (2 atoms, 2,160 k-points): 16 s on 16 vCPUs (AMD EPYC).", "r²SCAN+rVV10 single point, 4 runs: from 13 s (2 atoms, 2,160 k-points) to 5.2 min (48 atoms, 90 k-points) on 16 vCPUs (Intel Xeon), summing to 8.2 min.", "r²SCAN+rVV10 relaxation in a fixed cell, 3 runs (48 atoms, 12 k-points): from 72 s (9 steps) to 2.1 min (8 steps) on 16 vCPUs (Intel Xeon), summing to 4.5 min.", "Together these used 3.5 vCPU-hours.", "Its runs, timed or not, include those on the perfect crystal, but not any shared ones behind its elements' energies and its competing phases."]}}